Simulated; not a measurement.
{"formula": "Cs2K2BeAs2", "space_group": "R-3m", "property": "band gap", "method": {"name": "HSE06, without phonons or spin–orbit coupling, but for the values that name the coupling", "program": "dft", "known_error": "In our tests on 150 semiconductors to which it gave 1 to 4 eV, HSE06 missed the measured gap by 0.3 eV on average, and was up to about 1 eV too narrow in ionic ones."}, "notes": ["Coordinates of k are in the reciprocal axes of the conventional cell."], "structure": {"cell": {"a": 6.014, "c": 25.371}, "sites": [["Cs", "6c", 0, 0, 0.3717], ["K", "6c", 0, 0, 0.2088], ["Be", "3a", 0, 0, 0], ["As", "6c", 0, 0, 0.0816]], "relaxed_in": "r²SCAN+rVV10", "starting_structure": "a calculated one from the Open Quantum Materials Database"}, "values": {"band_gap_eV": 1.74, "gap_type": "indirect", "valence_top_at": "zone-boundary point k = (0, 0.5, 1)", "conduction_bottom_at": "Γ", "least_direct_gap_eV": 1.98, "least_direct_gap_at": "Γ", "band_gap_with_spin_orbit_eV": 1.73}, "ground_state": {"method": "r²SCAN+rVV10", "program": "dft", "energy_above_hull_meV_per_atom": 23, "band_gap_eV": 1.42, "magnetic_order": "none"}, "notes_on_the_results": {"notes": ["The gap with spin–orbit coupling is HSE06's, less the 0.01 eV that the coupling takes from the gap in r²SCAN on this structure."]}, "run_times": {"this_property": ["HSE06 single point with band energies (7 atoms, 108 k-points, bands at 2 k-points): 40 s on 16 vCPUs (Intel Xeon).", "r²SCAN single point, 2 runs (7 atoms): 6 s (49 k-points) and 11 s (196 k-points) on 4 vCPUs (Intel Xeon).", "r²SCAN single point with band energies, 2 runs (7 atoms, 49 k-points): 9 s (bands at 19 k-points) and 10 s (bands at 40 k-points) on 4 vCPUs (Intel Xeon).", "r²SCAN+SOC single point with band energies (7 atoms, 49 k-points, with a search for the band edges over many further k-points): 11 s on 16 vCPUs (Intel Xeon).", "Together these used 16 vCPU-minutes.", "Of these, the runs added for a study of the band edges with spin–orbit coupling (methods run: r²SCAN, r²SCAN+SOC) used 5.3 vCPU-minutes.", "A calculation may also rest on runs that weren't added for it."]}}